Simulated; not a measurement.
{"formula": "Cs", "space_group": "Im-3m", "property": "the thermal expansion, the Grüneisen parameter, and the volume and bulk modulus when warm", "method": {"name": "quasi-harmonic phonons, starting from the crystal as relaxed in r²SCAN", "program": "The DFT code; the learned potential PET-OMAD; the learned potential PET-MAD; the learned potential PET-OMat", "settings": {"functional": "r2SCAN", "axes": false}, "run_in": "r²SCAN", "by_quantity": ["bulk modulus: r²SCAN, Reuss's bound at 300 K", "Grüneisen parameter, linear thermal expansion: r²SCAN, quasi-harmonic to first order, at 300 K", "heat capacity: r²SCAN, quasi-harmonic to first order, at constant pressure, with the electrons' part, if any, at 300 K"], "in_general": "Phonons at a few wavevectors are calculated with the crystal pulled and pushed, after relaxing it in the chosen functional. Grüneisen's relation gives the expansion, at the volume of 0 K. Further anharmonicity and magnetic disorder are left out. For 50 simple crystals at 300 K, PBEsol and r²SCAN were typically 5–10% off measurement, and one time in ten a quarter off (Adachi, 2009; Corruccini and Gniewek, 1961; others). The DFT code gives the forces and stresses. Our own scripts take the compliance and the phonons by finite differences, and sum over the modes. Learned potentials, on structures that they relaxed, usually guide the choice of wavevectors and swelling.", "caveats": ["Learned potentials only chose its wavevectors and screened its stability.", "Here the full approximation takes each frequency as a straight line in the strain. In our test on seven cubic crystals, a fifth to a third of its rise over the first-order value came from that simplification.", "This first-order formula was chosen here over the full quasi-harmonic one because it matched measured expansions better, and this crystal may have been among those compared."]}, "caution": "Some of these results are doubtful; see the notes after them.", "structure": {"cell": {"a": 6.276}, "sites": [["Cs", "2a", 0, 0, 0]], "relaxed_in": "r²SCAN", "starting_structure": "a measured one from the Crystallography Open Database"}, "values": {"mean_linear_thermal_expansion_at_300_K_by_r²SCAN_in_10⁻⁶/K": 64.9, "mean_linear_thermal_expansion_from_300_to_1000_K_by_r²SCAN_in_10⁻⁶/K": null, "mean_Grüneisen_parameter_at_300_K_by_r²SCAN": 1.01, "thermal_pressure_coefficient_at_300_K_by_r²SCAN_in_MPa/K": 0.35, "Reuss_bulk_modulus_at_300_K_by_r²SCAN_in_GPa": "1.5 (and 1.8 at 0 K without vibrations)", "heat_capacity_at_constant_pressure_at_300_K_by_r²SCAN_in_J/(K·mol_of_atoms)": 27.3, "volume_at_300_K_with_vibrations_by_r²SCAN_in_Å³_per_atom": "131.03 (and 123.58 without them)", "mean_linear_thermal_expansion_at_300_K_in_the_full_quasi-harmonic_approximation_by_r²SCAN_in_10⁻⁶/K": 90.4, "share_of_the_positive_part_of_the_expansion_at_300_K_that_modes_with_a_negative_Grüneisen_parameter_cancel_by_r²SCAN_in_%": 0}, "notes_on_the_results": {"notes": ["Thermal expansion, quasi-harmonic to first order, in the DFT code with r²SCAN. The phonons are frozen waves at 15 special wavevectors, in supercells of up to 8 atoms, with the crystal pulled and pushed by up to 0.8%. The wavevectors were chosen by the learned potential PET-MAD, which gives −69.4 × 10⁻⁶/K for the mean coefficient, on a structure that the potential relaxed and DFT didn't. In our tests such a set typically missed a denser one's mean coefficient by 1%, and one time in ten by 4%.", "At 300 K the mean linear coefficient is 64.9 × 10⁻⁶/K. The mean coefficient is 64.3 at 100 K and 64.8 at 200 K. By 400 K its mean length has changed by over 1.7%, beyond which this first-order theory isn't trusted. At face value, and if the crystal stays solid, it gives 64.9 at 400 K, 65.0 at 500 K, 65.0 at 700 K, 65.0 at 1000 K, 65.1 at 1300 K and an average of 65.0 from 300 to 1000 K, which isn't counted as a result. The modes and the stiffness are kept as at 0 K, so a real crystal's coefficient usually rises further when hot.", "At 300 K the coefficient is the mean Grüneisen parameter, 1.01, times the heat capacity, 0.35 J/(K cm³), over three times the bulk modulus, 1.8 GPa by Reuss's bound, all at the volume that zero-point motion gives at 0 K. The first two multiply to the thermal pressure coefficient, by which the pressure rises at fixed volume: 0.35 MPa/K. The full quasi-harmonic approximation, which lets the crystal soften as it swells, gives 90.4 × 10⁻⁶/K, which is no surer. Here the full approximation takes each frequency as a straight line in the strain. In our test on seven cubic crystals, a fifth to a third of its rise over the first-order value came from that simplification.", "The lowest third of the modes, at 13 cm⁻¹ on average, have a Grüneisen parameter of 0.99, and add 20.6 × 10⁻⁶/K to the mean coefficient. For the middle third (22 cm⁻¹) those are 0.90 and 18.7, and for the highest (31 cm⁻¹) 1.24 and 25.6. In our test, a finer set of wavevectors typically moved such a parameter by under 0.1, but by up to 0.4, and a frequency by up to 6%. No mode at these wavevectors has a negative Grüneisen parameter.", "Zero-point motion changes the static crystal's volume by +0.32%, and warming to 300 K by a further +5.69%, which makes 131.03 Å³ per atom. That takes the bulk modulus from the static crystal's 1.8 GPa to 1.5. The heat capacity at 300 K is 25.7 J/(K·mol of atoms) at constant volume, and 27.3 at constant pressure. Of each, 0.8 is the electrons'.", "The calculated modes' frequencies follow, in cm⁻¹ at the volume of 0 K, with each one's Grüneisen parameter under an even pressure in brackets. At q = (1/8, 1/8, 0), which stands for 3.1% of the zone: 3 (1.41), 8 (0.52), 12 (1.20). At q = (3/8, 3/8, 0), which stands for 3.1% of the zone: 8 (1.57), 18 (0.42), 32 (1.43). At q = (1/4, 1/8, 1/8), which stands for 6.2% of the zone: 8 (0.99), 12 (0.77), 20 (1.15). At q = (3/8, 1/4, 1/8), which stands for 12.5% of the zone: 11 (1.11), 18 (0.75), 28 (1.32). At q = (1/2, 3/8, 1/8), which stands for 12.5% of the zone: 12 (1.21), 21 (0.68), 33 (1.44). At q = (5/8, 3/8, 1/4), which stands for 6.2% of the zone: 14 (0.86), 27 (1.15), 32 (1.38). At q = (3/8, 1/8, 0), which stands for 6.2% of the zone: 13 (0.99), 16 (0.56), 24 (1.31). At q = (5/8, 3/8, 0), which stands for 3.1% of the zone: 14 (1.22), 22 (0.51), 34 (1.42). At q = (1/2, 1/8, 1/8), which stands for 6.2% of the zone: 15 (0.86), 22 (0.80), 29 (1.30). At q = (5/8, 1/4, 1/8), which stands for 12.5% of the zone: 16 (0.82), 26 (0.88), 32 (1.31). At q = (3/8, 3/8, 1/4), which stands for 6.2% of the zone: 16 (1.25), 21 (1.03), 31 (1.35). At q = (1/2, 3/8, 3/8), which stands for 6.2% of the zone: 20 (1.20), 26 (1.28), 31 (1.37). At q = (5/8, 1/8, 0), which stands for 6.2% of the zone: 22 (0.95), 25 (0.66), 30 (1.20). At q = (3/4, 1/8, 1/8), which stands for 6.2% of the zone: 23 (0.80), 29 (0.85), 32 (1.06). At q = (7/8, 1/8, 0), which stands for 3.1% of the zone: 29 (0.83), 30 (0.74), 32 (0.89). Here q is in the reciprocal axes of the conventional cell.", "In DFT the crystal is stable at the wavevectors that were calculated, near the volume that zero-point motion gives it. The electrons are smeared by 0.25 eV, which can hide an instability that comes from states near the Fermi level. The crystal is stable throughout the zone in the learned potential PET-MAD, on a structure that the potential relaxed and DFT didn't. But in the learned potentials PET-OMAD and PET-OMat, which relax the structure in place of DFT, the crystal gives way to a deformation that keeps its symmetry in PET-OMAD, and has an imaginary mode of 61i cm⁻¹ at rest or under a slight strain in PET-OMat. None of the distortions that DFT tried, frozen in with nothing relaxed, lowers its energy noticeably. If it has a very soft mode after all, DFT's wavevectors miss what that adds. Left out are defects, melting and other changes of phase, and any anharmonicity beyond the modes' shift with strain. In our test the first-order coefficient in plain r²SCAN was 14 to 32% too low for Li, Na, K, Mg and Al."], "on_the_method": {"caveats": ["The crystal is stable throughout the zone in the learned potential PET-MAD, on a structure that the potential relaxed and DFT didn't. But in the learned potentials PET-OMAD and PET-OMat, which relax the structure in place of DFT, the crystal gives way to a deformation that keeps its symmetry in PET-OMAD, and has an imaginary mode of 61i cm⁻¹ at rest or under a slight strain in PET-OMat.", "None of the distortions that DFT tried, frozen in with nothing relaxed, lowers its energy noticeably. If it has a very soft mode after all, DFT's wavevectors miss what that adds. Left out are defects, melting and other changes of phase, and any anharmonicity beyond the modes' shift with strain. In our test the first-order coefficient in plain r²SCAN was 14 to 32% too low for Li, Na, K, Mg and Al.", "The wavevectors were chosen by the learned potential PET-MAD, which gives −69.4 × 10⁻⁶/K for the mean coefficient, on a structure that the potential relaxed and DFT didn't. In our tests such a set typically missed a denser one's mean coefficient by 1%, and one time in ten by 4%.", "For the middle third (22 cm⁻¹) those are 0.90 and 18.7, and for the highest (31 cm⁻¹) 1.24 and 25.6. In our test, a finer set of wavevectors typically moved such a parameter by under 0.1, but by up to 0.4, and a frequency by up to 6%."]}}, "run_times": {"this_calculation": ["The learned potential PET-OMAD, relaxation and elastic constants (1 atom): 9 s on 4 vCPUs (AMD EPYC).", "The learned potential PET-MAD, relaxation, and quasi-harmonic phonons in supercells (1-atom unit cell): 17 s on 4 vCPUs (AMD EPYC).", "The learned potential PET-OMat, relaxation, and quasi-harmonic phonons in supercells (1-atom unit cell): 12 s on 4 vCPUs (AMD EPYC).", "The learned potential PET-MAD, search for soft phonons and shears in small supercells, with nothing relaxed (1-atom unit cell, 11 irreducible q-points): 15 s on 4 vCPUs (AMD EPYC).", "The learned potential PET-OMat, search for soft phonons and shears in small supercells, with nothing relaxed (1-atom unit cell, 11 irreducible q-points): 11 s on 4 vCPUs (AMD EPYC).", "r²SCAN single point, 46 runs: from 8 s (1 atom, 13×13×13 k-mesh) to 1.9 min (8 atoms, 36 k-points) on 4 vCPUs, summing to 34 min.", "r²SCAN single point, 4 runs (8 atoms, 48 k-points): 12 to 32 s each on 16 vCPUs, summing to 86 s.", "Together these used 2.7 vCPU-hours."]}}